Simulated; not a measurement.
{"material": "amorphous Ti₀.₆La₀.₄O₁.₈ on GaN", "family": "amorphous insulators on GaN and silicon carbide", "design": {"channel": "GaN", "host": "Ti", "guest": "La", "share": 0.4, "nitrogen": 0}, "what": "one periodic stack of amorphous Ti₀.₆La₀.₄O₁.₈ and GaN(0001), with two interfaces", "formula": "Ga120La14Ti21H18N120O72", "method": "Quenched from the melt with the learned potential PET-MAD, and partly relaxed in r²SCAN with the channel's inner planes held. The barriers use this stack's line-up, HSE06 edges for the channel, and dielectric-dependent PBE0 edges for the vibrating glass. The channel is two mirrored halves, whose backs are capped with hydrogen and face each other across a gap.", "check_against_measurements": {"summary": "Barriers for holes were compared with 18 photoemission values from three groups, mostly of simple oxides on GaN. A change of insulator within one group's values was 0.63 eV off, against 1.03 eV for predicting no change, but among the metal oxides alone it was hardly better than predicting no change. Barriers for electrons failed the same check (1.6 eV off, no better than no change), and oxynitrides, the interface's own dipole and the other properties are unchecked.", "properties": {"barrier for holes": {"bar": "missed, with an error in a change of 0.63 eV, where 0.5 was allowed and predicting no change gives 1.03", "least_change_taken_as_resolved": "0.65 eV"}}, "failed": {"barrier for electrons": "an error in a change of 1.63 eV, against a bar of 0.50 and 1.60 for predicting no change"}}, "known_limit": "Against 12 measured cases on GaN and SiC, ten of this method's conduction edges were within about 0.8 eV, as often high as low. MgO's was about 3 eV too low, and that of an oxide of Al and Ti 1.5 eV too high. So a change in the barrier for electrons between insulators was no better than predicting none.", "caveats": ["By our own rule, a cell is partly crystallised if its cations' strongest Bragg peak is over half a perfect crystal's. Glassy ones have 0.15 to 0.4 of it, and some lie between.", "The hybrid's gaps of these glasses can miss those of real films by about 2 eV either way. Silica's is 9.9 eV against a measured 8.9 (Afanas'ev and Stesmans, 2000), and MgO's barriers on GaN are 2.3 eV for holes and 0.1 for electrons, against a measured 1.2 and 2.8 (Supardan and colleagues, 2019)."], "against_photoemission": "This very pair wasn't compared. In the check's TiO₂ on GaN, the insulator's conduction edge over the channel's valence edge is 0.53 eV above one group's measured value, and the barrier for holes is 0.34 eV above one group's measured value. This design may miss by another amount.", "quench_ps": 13.8, "partly_crystallised": false, "strongest_bragg_peak_of_the_cations": 0.362, "barriers_ev": {"electrons": 0.841, "holes": 1.035}, "r2scan_gap_at_one_k_point_ev": 2.413, "largest_force_left_ev_angstrom": 0.117, "structure_from_learned_potential": {"lattice_angstrom": [[9.567, 5.524, 0.0], [-9.567, 5.524, 0.0], [0.0, 0.0, 44.539]], "sites_fractional": [["Ga", 0.0012, 0.506, 0.6311], ["Ga", 0.1664, 0.8357, 0.6302], ["Ga", 0.0, 0.0005, 0.6311], ["Ga", 0.1627, 0.3349, 0.6288], ["Ga", 0.3351, 0.6728, 0.6316], ["Ga", 0.33, 0.1721, 0.6297], ["Ga", 0.4973, 0.4996, 0.6299], ["Ga", 0.6625, 0.8281, 0.629], ["Ga", 0.4991, 0.0013, 0.6261], ["Ga", 0.6645, 0.3324, 0.6275], ["Ga", 0.8323, 0.668, 0.6295], ["Ga", 0.8312, 0.1636, 0.6298], ["N", 0.1693, 0.67, 0.6161], ["N", 0.3306, 0.004, 0.6158], ["N", 0.1624, 0.1683, 0.6149], ["N", 0.3323, 0.5044, 0.6163], ["N", 0.4992, 0.8333, 0.6146], ["N", 0.4983, 0.3349, 0.6152], ["N", 0.6649, 0.6621, 0.6149], ["N", 0.8306, 0.9971, 0.616], ["N", 0.6678, 0.1676, 0.6141], ["N", 0.833, 0.5011, 0.6158], ["N", 0.9992, 0.8332, 0.6155], ["N", 0.9954, 0.3354, 0.6164], ["Ga", 0.1675, 0.6672, 0.5721], ["Ga", 0.3321, 0.0005, 0.5716], ["Ga", 0.1657, 0.1664, 0.5715], ["Ga", 0.3335, 0.5012, 0.572], ["Ga", 0.4997, 0.8324, 0.5711], ["Ga", 0.4994, 0.3336, 0.5714], ["Ga", 0.6667, 0.6657, 0.5714], ["Ga", 0.8333, 0.9996, 0.572], ["Ga", 0.6676, 0.167, 0.5708], ["Ga", 0.834, 0.5007, 0.5717], ["Ga", 1.0, 0.8335, 0.5718], ["Ga", 0.9991, 0.3338, 0.572], ["N", 0.0, 0.5, 0.5573], ["N", 0.1667, 0.8333, 0.5573], ["N", 0.0, 0.0, 0.5573], ["N", 0.1667, 0.3333, 0.5573], ["N", 0.3333, 0.6667, 0.5573], ["N", 0.3333, 0.1667, 0.5573], ["N", 0.5, 0.5, 0.5573], ["N", 0.6667, 0.8333, 0.5573], ["N", 0.5, 0.0, 0.5573], ["N", 0.6667, 0.3333, 0.5573], ["N", 0.8333, 0.6667, 0.5573], ["N", 0.8333, 0.1667, 0.5573], ["Ga", 0.0, 0.5, 0.5133], ["Ga", 0.1667, 0.8333, 0.5133], ["Ga", 0.0, 0.0, 0.5133], ["Ga", 0.1667, 0.3333, 0.5133], ["Ga", 0.3333, 0.6667, 0.5133], ["Ga", 0.3333, 0.1667, 0.5133], ["Ga", 0.5, 0.5, 0.5133], ["Ga", 0.6667, 0.8333, 0.5133], ["Ga", 0.5, 0.0, 0.5133], ["Ga", 0.6667, 0.3333, 0.5133], ["Ga", 0.8333, 0.6667, 0.5133], ["Ga", 0.8333, 0.1667, 0.5133], ["N", 0.1667, 0.6667, 0.499], ["N", 0.3333, 1.0, 0.499], ["N", 0.1667, 0.1667, 0.499], ["N", 0.3333, 0.5, 0.499], ["N", 0.5, 0.8333, 0.499], ["N", 0.5, 0.3333, 0.499], ["N", 0.6667, 0.6667, 0.499], ["N", 0.8333, 1.0, 0.499], ["N", 0.6667, 0.1667, 0.499], ["N", 0.8333, 0.5, 0.499], ["N", 0.0, 0.8333, 0.499], ["N", 1.0, 0.3333, 0.499], ["Ga", 0.1667, 0.6667, 0.455], ["Ga", 0.3333, 1.0, 0.455], ["Ga", 0.1667, 0.1667, 0.455], ["Ga", 0.3333, 0.5, 0.455], ["Ga", 0.5, 0.8333, 0.455], ["Ga", 0.5, 0.3333, 0.455], ["Ga", 0.6667, 0.6667, 0.455], ["Ga", 0.8333, 1.0, 0.455], ["Ga", 0.6667, 0.1667, 0.455], ["Ga", 0.8333, 0.5, 0.455], ["Ga", 0.0, 0.8333, 0.455], ["Ga", 1.0, 0.3333, 0.455], ["N", 0.0, 0.5, 0.4407], ["N", 0.1667, 0.8333, 0.4407], ["N", 0.0, 0.0, 0.4407], ["N", 0.1667, 0.3333, 0.4407], ["N", 0.3333, 0.6667, 0.4407], ["N", 0.3333, 0.1667, 0.4407], ["N", 0.5, 0.5, 0.4407], ["N", 0.6667, 0.8333, 0.4407], ["N", 0.5, 0.0, 0.4407], ["N", 0.6667, 0.3333, 0.4407], ["N", 0.8333, 0.6667, 0.4407], ["N", 0.8333, 0.1667, 0.4407], ["Ga", 0.0, 0.5, 0.3967], ["Ga", 0.1667, 0.8333, 0.3967], ["Ga", 0.0, 0.0, 0.3967], ["Ga", 0.1667, 0.3333, 0.3967], ["Ga", 0.3333, 0.6667, 0.3967], ["Ga", 0.3333, 0.1667, 0.3967], ["Ga", 0.5, 0.5, 0.3967], ["Ga", 0.6667, 0.8333, 0.3967], ["Ga", 0.5, 0.0, 0.3967], ["Ga", 0.6667, 0.3333, 0.3967], ["Ga", 0.8333, 0.6667, 0.3967], ["Ga", 0.8333, 0.1667, 0.3967], ["N", 0.1667, 0.6667, 0.3823], ["N", 0.3333, 1.0, 0.3823], ["N", 0.1667, 0.1667, 0.3823], ["N", 0.3333, 0.5, 0.3823], ["N", 0.5, 0.8333, 0.3823], ["N", 0.5, 0.3333, 0.3823], ["N", 0.6667, 0.6667, 0.3823], ["N", 0.8333, 1.0, 0.3823], ["N", 0.6667, 0.1667, 0.3823], ["N", 0.8333, 0.5, 0.3823], ["N", 0.0, 0.8333, 0.3823], ["N", 1.0, 0.3333, 0.3823], ["H", 0.3333, 1.0, 0.3594], ["H", 0.1667, 0.1667, 0.3594], ["H", 0.3333, 0.5, 0.3594], ["H", 0.5, 0.8333, 0.3594], ["H", 0.6667, 0.6667, 0.3594], ["H", 0.6667, 0.1667, 0.3594], ["H", 0.8333, 0.5, 0.3594], ["H", 0.0, 0.8333, 0.3594], ["H", 1.0, 0.3333, 0.3594], ["Ga", 0.9988, 0.4958, 0.9998], ["Ga", 0.1669, 0.8346, 0.0004], ["Ga", 0.004, 0.0047, 0.0001], ["Ga", 0.164, 0.3351, 0.9992], ["Ga", 0.3356, 0.669, 0.9991], ["Ga", 0.337, 0.1663, 0.0011], ["Ga", 0.4952, 0.4954, 0.9981], ["Ga", 0.6713, 0.8328, 0.0033], ["Ga", 0.4999, 0.0072, 0.0027], ["Ga", 0.6702, 0.337, 1.0], ["Ga", 0.8336, 0.6628, 0.9998], ["Ga", 0.8314, 0.1643, 0.0016], ["N", 0.1667, 0.6654, 0.013], ["N", 0.3314, 0.9989, 0.0159], ["N", 0.1716, 0.1715, 0.0139], ["N", 0.3313, 0.5016, 0.0136], ["N", 0.5022, 0.8373, 0.0142], ["N", 0.5026, 0.3343, 0.0144], ["N", 0.6651, 0.6613, 0.0138], ["N", 0.8362, 0.0006, 0.0156], ["N", 0.668, 0.1709, 0.0152], ["N", 0.8352, 0.5, 0.0148], ["N", 0.9984, 0.8329, 0.0139], ["N", 0.9988, 0.3314, 0.0153], ["Ga", 0.1667, 0.6662, 0.0577], ["Ga", 0.3328, 0.9999, 0.0592], ["Ga", 0.1675, 0.1678, 0.058], ["Ga", 0.3331, 0.5001, 0.0577], ["Ga", 0.4998, 0.8335, 0.0585], ["Ga", 0.5007, 0.3339, 0.0581], ["Ga", 0.6662, 0.6647, 0.0581], ["Ga", 0.8344, 0.0006, 0.059], ["Ga", 0.6674, 0.1679, 0.0589], ["Ga", 0.8337, 0.4999, 0.0584], ["Ga", 0.9996, 0.8332, 0.058], ["Ga", 0.0005, 0.3335, 0.0585], ["N", 0.0, 0.5, 0.0727], ["N", 0.1667, 0.8333, 0.0727], ["N", 0.0, 0.0, 0.0727], ["N", 0.1667, 0.3333, 0.0727], ["N", 0.3333, 0.6667, 0.0727], ["N", 0.3333, 0.1667, 0.0727], ["N", 0.5, 0.5, 0.0727], ["N", 0.6667, 0.8333, 0.0727], ["N", 0.5, 0.0, 0.0727], ["N", 0.6667, 0.3333, 0.0727], ["N", 0.8333, 0.6667, 0.0727], ["N", 0.8333, 0.1667, 0.0727], ["Ga", 0.0, 0.5, 0.1166], ["Ga", 0.1667, 0.8333, 0.1166], ["Ga", 0.0, 0.0, 0.1166], ["Ga", 0.1667, 0.3333, 0.1166], ["Ga", 0.3333, 0.6667, 0.1166], ["Ga", 0.3333, 0.1667, 0.1166], ["Ga", 0.5, 0.5, 0.1166], ["Ga", 0.6667, 0.8333, 0.1166], ["Ga", 0.5, 0.0, 0.1166], ["Ga", 0.6667, 0.3333, 0.1166], ["Ga", 0.8333, 0.6667, 0.1166], ["Ga", 0.8333, 0.1667, 0.1166], ["N", 0.1667, 0.6667, 0.131], ["N", 0.3333, 1.0, 0.131], ["N", 0.1667, 0.1667, 0.131], ["N", 0.3333, 0.5, 0.131], ["N", 0.5, 0.8333, 0.131], ["N", 0.5, 0.3333, 0.131], ["N", 0.6667, 0.6667, 0.131], ["N", 0.8333, 1.0, 0.131], ["N", 0.6667, 0.1667, 0.131], ["N", 0.8333, 0.5, 0.131], ["N", 0.0, 0.8333, 0.131], ["N", 1.0, 0.3333, 0.131], ["Ga", 0.1667, 0.6667, 0.1749], ["Ga", 0.3333, 1.0, 0.1749], ["Ga", 0.1667, 0.1667, 0.1749], ["Ga", 0.3333, 0.5, 0.1749], ["Ga", 0.5, 0.8333, 0.1749], ["Ga", 0.5, 0.3333, 0.1749], ["Ga", 0.6667, 0.6667, 0.1749], ["Ga", 0.8333, 1.0, 0.1749], ["Ga", 0.6667, 0.1667, 0.1749], ["Ga", 0.8333, 0.5, 0.1749], ["Ga", 0.0, 0.8333, 0.1749], ["Ga", 1.0, 0.3333, 0.1749], ["N", 0.0, 0.5, 0.1893], ["N", 0.1667, 0.8333, 0.1893], ["N", 0.0, 0.0, 0.1893], ["N", 0.1667, 0.3333, 0.1893], ["N", 0.3333, 0.6667, 0.1893], ["N", 0.3333, 0.1667, 0.1893], ["N", 0.5, 0.5, 0.1893], ["N", 0.6667, 0.8333, 0.1893], ["N", 0.5, 0.0, 0.1893], ["N", 0.6667, 0.3333, 0.1893], ["N", 0.8333, 0.6667, 0.1893], ["N", 0.8333, 0.1667, 0.1893], ["Ga", 0.0, 0.5, 0.2333], ["Ga", 0.1667, 0.8333, 0.2333], ["Ga", 0.0, 0.0, 0.2333], ["Ga", 0.1667, 0.3333, 0.2333], ["Ga", 0.3333, 0.6667, 0.2333], ["Ga", 0.3333, 0.1667, 0.2333], ["Ga", 0.5, 0.5, 0.2333], ["Ga", 0.6667, 0.8333, 0.2333], ["Ga", 0.5, 0.0, 0.2333], ["Ga", 0.6667, 0.3333, 0.2333], ["Ga", 0.8333, 0.6667, 0.2333], ["Ga", 0.8333, 0.1667, 0.2333], ["N", 0.1667, 0.6667, 0.2476], ["N", 0.3333, 1.0, 0.2476], ["N", 0.1667, 0.1667, 0.2476], ["N", 0.3333, 0.5, 0.2476], ["N", 0.5, 0.8333, 0.2476], ["N", 0.5, 0.3333, 0.2476], ["N", 0.6667, 0.6667, 0.2476], ["N", 0.8333, 1.0, 0.2476], ["N", 0.6667, 0.1667, 0.2476], ["N", 0.8333, 0.5, 0.2476], ["N", 0.0, 0.8333, 0.2476], ["N", 1.0, 0.3333, 0.2476], ["H", 0.3333, 1.0, 0.2705], ["H", 0.1667, 0.1667, 0.2705], ["H", 0.3333, 0.5, 0.2705], ["H", 0.5, 0.8333, 0.2705], ["H", 0.6667, 0.6667, 0.2705], ["H", 0.6667, 0.1667, 0.2705], ["H", 0.8333, 0.5, 0.2705], ["H", 0.0, 0.8333, 0.2705], ["H", 1.0, 0.3333, 0.2705], ["O", 0.4585, 0.2799, 0.9094], ["O", 0.0084, 0.8368, 0.7197], ["Ti", 0.998, 0.7023, 0.6927], ["O", 0.3597, 0.1552, 0.9599], ["Ti", 0.0849, 0.1583, 0.7591], ["O", 0.1843, 0.853, 0.9597], ["O", 0.1029, 0.9596, 0.9071], ["O", 0.0862, 0.8914, 0.8414], ["O", 0.5084, 0.2063, 0.7842], ["O", 0.8345, 0.6438, 0.9576], ["O", 0.7333, 0.078, 0.8619], ["Ti", 0.562, 0.9548, 0.8243], ["O", 0.4982, 0.0601, 0.8449], ["O", 0.6731, 0.3434, 0.9569], ["Ti", 0.1726, 0.8491, 0.9207], ["Ti", 0.2586, 0.5015, 0.7707], ["O", 0.8469, 0.3721, 0.8495], ["Ti", 0.9844, 0.4158, 0.8184], ["O", 0.8375, 0.6646, 0.6726], ["Ti", 0.5084, 0.9688, 0.8838], ["O", 0.5499, 0.8299, 0.7166], ["O", 0.1924, 0.4861, 0.8083], ["La", 0.6805, 0.1728, 0.7637], ["O", 0.9689, 0.1747, 0.9048], ["O", 0.5432, 0.5525, 0.8698], ["O", 0.441, 0.2894, 0.7238], ["La", 0.0351, 0.4224, 0.712], ["O", 0.7832, 0.8682, 0.8271], ["O", 0.3661, 0.2448, 0.8403], ["La", 0.8618, 0.8457, 0.9307], ["O", 0.7109, 0.0184, 0.7948], ["La", 0.5917, 0.324, 0.8647], ["Ti", 0.8789, 0.242, 0.8736], ["La", 0.827, 0.8932, 0.7043], ["O", 0.4984, 0.8259, 0.8516], ["O", 0.3288, 0.8874, 0.8974], ["Ti", 0.2914, 0.7814, 0.7644], ["O", 0.8238, 0.1573, 0.9603], ["Ti", 0.8535, 0.5082, 0.9328], ["Ti", 0.6854, 0.6816, 0.8459], ["O", 0.3773, 0.706, 0.9574], ["Ti", 0.5327, 0.8727, 0.9485], ["O", 0.4278, 0.9097, 0.7933], ["O", 0.0342, 0.5984, 0.8194], ["La", 0.2124, 0.2041, 0.9273], ["O", 0.8253, 0.7862, 0.8776], ["O", 0.315, 0.1993, 0.6703], ["Ti", 0.2875, 0.3337, 0.6932], ["La", 0.2326, 0.0274, 0.7084], ["La", 0.288, 0.0255, 0.8133], ["O", 0.0133, 0.0169, 0.9594], ["O", 0.4244, 0.6736, 0.7677], ["La", 0.9608, 0.6603, 0.8629], ["O", 0.0236, 0.6731, 0.9144], ["O", 0.164, 0.8358, 0.6723], ["O", 0.6154, 0.6423, 0.7224], ["Ti", 0.9591, 0.2863, 0.9383], ["O", 0.018, 0.2813, 0.845], ["O", 0.6712, 0.8364, 0.9612], ["Ti", 0.8268, 0.9425, 0.7884], ["O", 0.6283, 0.4804, 0.764], ["O", 0.8101, 0.1481, 0.6719], ["O", 0.513, 0.0222, 0.9602], ["O", 0.4577, 0.468, 0.9583], ["Ti", 0.44, 0.8771, 0.6985], ["O", 0.7578, 0.4989, 0.9001], ["Ti", 0.5194, 0.2033, 0.9371], ["O", 0.5532, 0.0682, 0.7197], ["O", 0.3774, 0.423, 0.7781], ["O", 0.6394, 0.7741, 0.6687], ["O", 0.1632, 0.8202, 0.7776], ["La", 0.9803, 0.0117, 0.8551], ["O", 0.0951, 0.3236, 0.7591], ["O", 0.5085, 0.0101, 0.6673], ["O", 0.9242, 0.5727, 0.7248], ["La", 0.3213, 0.4232, 0.8428], ["O", 0.1318, 0.3291, 0.9576], ["La", 0.924, 0.6315, 0.7761], ["O", 0.651, 0.3097, 0.6691], ["O", 0.0134, 0.5426, 0.6722], ["O", 0.272, 0.3992, 0.894], ["O", 0.5606, 0.8616, 0.9096], ["O", 0.3646, 0.7082, 0.6739], ["Ti", 0.6742, 0.175, 0.6886], ["O", 0.555, 0.6246, 0.8126], ["O", 0.8883, 0.3565, 0.9084], ["O", 0.581, 0.137, 0.9033], ["Ti", 0.5695, 0.6173, 0.7727], ["O", 0.3042, 0.8519, 0.7265], ["O", 0.1636, 0.593, 0.7543], ["Ti", 0.4379, 0.3004, 0.7643], ["O", 0.2478, 0.1392, 0.7676], ["O", 0.1544, 0.1907, 0.7184], ["La", 0.6683, 0.4684, 0.708], ["O", 0.8969, 0.0423, 0.7486], ["O", 0.9682, 0.4589, 0.9591], ["La", 0.4494, 0.5713, 0.918], ["O", 0.0127, 0.0607, 0.7989], ["O", 0.3223, 0.4927, 0.7166], ["O", 0.7626, 0.5825, 0.833], ["O", 0.4757, 0.4867, 0.6725], ["O", 0.8809, 0.3801, 0.785], ["O", 0.7859, 0.2963, 0.719], ["Ti", 0.4911, 0.6463, 0.6961], ["O", 0.7646, 0.7673, 0.7714], ["O", 0.998, 0.9899, 0.6714], ["O", 0.1615, 0.3518, 0.6703]]}, "structure_after_r2scan": {"lattice_angstrom": [[9.567, 5.524, 0.0], [-9.567, 5.524, 0.0], [0.0, 0.0, 44.539]], "sites_fractional": [["Ga", 0.9984, 0.5037, 0.631], ["Ga", 0.1623, 0.8327, 0.6304], ["Ga", 0.9972, 0.9989, 0.6311], ["Ga", 0.1604, 0.3334, 0.6289], ["Ga", 0.3322, 0.671, 0.6319], ["Ga", 0.3268, 0.1702, 0.6296], ["Ga", 0.4942, 0.4981, 0.6302], ["Ga", 0.6594, 0.826, 0.6295], ["Ga", 0.4964, 0.999, 0.6266], ["Ga", 0.6619, 0.33, 0.6278], ["Ga", 0.8289, 0.6653, 0.6294], ["Ga", 0.829, 0.1618, 0.6299], ["N", 0.1666, 0.6681, 0.6161], ["N", 0.3278, 0.0019, 0.616], ["N", 0.1597, 0.167, 0.6147], ["N", 0.33, 0.503, 0.6163], ["N", 0.4965, 0.8316, 0.6148], ["N", 0.496, 0.3335, 0.6153], ["N", 0.662, 0.6606, 0.615], ["N", 0.8276, 0.9951, 0.616], ["N", 0.6652, 0.1655, 0.6143], ["N", 0.8301, 0.4987, 0.6157], ["N", 0.996, 0.831, 0.6155], ["N", 0.993, 0.3336, 0.6162], ["Ga", 0.1673, 0.667, 0.5722], ["Ga", 0.3318, 0.0002, 0.5718], ["Ga", 0.1653, 0.1664, 0.5715], ["Ga", 0.3332, 0.5011, 0.5722], ["Ga", 0.4994, 0.8322, 0.5714], ["Ga", 0.4993, 0.3336, 0.5716], ["Ga", 0.6662, 0.6656, 0.5715], ["Ga", 0.8329, 0.9993, 0.5721], ["Ga", 0.6673, 0.1667, 0.571], ["Ga", 0.8336, 0.5003, 0.5718], ["Ga", 0.9996, 0.8333, 0.5719], ["Ga", 0.9988, 0.3336, 0.5721], ["N", 0.0, 0.5, 0.5573], ["N", 0.1667, 0.8333, 0.5573], ["N", 0.0, 0.0, 0.5573], ["N", 0.1667, 0.3333, 0.5573], ["N", 0.3333, 0.6667, 0.5573], ["N", 0.3333, 0.1667, 0.5573], ["N", 0.5, 0.5, 0.5573], ["N", 0.6667, 0.8333, 0.5573], ["N", 0.5, 0.0, 0.5573], ["N", 0.6667, 0.3333, 0.5573], ["N", 0.8333, 0.6667, 0.5573], ["N", 0.8333, 0.1667, 0.5573], ["Ga", 0.0, 0.5, 0.5133], ["Ga", 0.1667, 0.8333, 0.5133], ["Ga", 0.0, 0.0, 0.5133], ["Ga", 0.1667, 0.3333, 0.5133], ["Ga", 0.3333, 0.6667, 0.5133], ["Ga", 0.3333, 0.1667, 0.5133], ["Ga", 0.5, 0.5, 0.5133], ["Ga", 0.6667, 0.8333, 0.5133], ["Ga", 0.5, 0.0, 0.5133], ["Ga", 0.6667, 0.3333, 0.5133], ["Ga", 0.8333, 0.6667, 0.5133], ["Ga", 0.8333, 0.1667, 0.5133], ["N", 0.1667, 0.6667, 0.499], ["N", 0.3333, 1.0, 0.499], ["N", 0.1667, 0.1667, 0.499], ["N", 0.3333, 0.5, 0.499], ["N", 0.5, 0.8333, 0.499], ["N", 0.5, 0.3333, 0.499], ["N", 0.6667, 0.6667, 0.499], ["N", 0.8333, 1.0, 0.499], ["N", 0.6667, 0.1667, 0.499], ["N", 0.8333, 0.5, 0.499], ["N", 0.0, 0.8333, 0.499], ["N", 1.0, 0.3333, 0.499], ["Ga", 0.1667, 0.6667, 0.455], ["Ga", 0.3333, 1.0, 0.455], ["Ga", 0.1667, 0.1667, 0.455], ["Ga", 0.3333, 0.5, 0.455], ["Ga", 0.5, 0.8333, 0.455], ["Ga", 0.5, 0.3333, 0.455], ["Ga", 0.6667, 0.6667, 0.455], ["Ga", 0.8333, 1.0, 0.455], ["Ga", 0.6667, 0.1667, 0.455], ["Ga", 0.8333, 0.5, 0.455], ["Ga", 0.0, 0.8333, 0.455], ["Ga", 1.0, 0.3333, 0.455], ["N", 0.0, 0.5, 0.4407], ["N", 0.1667, 0.8333, 0.4407], ["N", 0.0, 0.0, 0.4407], ["N", 0.1667, 0.3333, 0.4407], ["N", 0.3333, 0.6667, 0.4407], ["N", 0.3333, 0.1667, 0.4407], ["N", 0.5, 0.5, 0.4407], ["N", 0.6667, 0.8333, 0.4407], ["N", 0.5, 0.0, 0.4407], ["N", 0.6667, 0.3333, 0.4407], ["N", 0.8333, 0.6667, 0.4407], ["N", 0.8333, 0.1667, 0.4407], ["Ga", 0.0, 0.5, 0.3967], ["Ga", 0.1667, 0.8333, 0.3967], ["Ga", 0.0, 0.0, 0.3967], ["Ga", 0.1667, 0.3333, 0.3967], ["Ga", 0.3333, 0.6667, 0.3967], ["Ga", 0.3333, 0.1667, 0.3967], ["Ga", 0.5, 0.5, 0.3967], ["Ga", 0.6667, 0.8333, 0.3967], ["Ga", 0.5, 0.0, 0.3967], ["Ga", 0.6667, 0.3333, 0.3967], ["Ga", 0.8333, 0.6667, 0.3967], ["Ga", 0.8333, 0.1667, 0.3967], ["N", 0.1667, 0.6667, 0.3823], ["N", 0.3333, 1.0, 0.3823], ["N", 0.1667, 0.1667, 0.3823], ["N", 0.3333, 0.5, 0.3823], ["N", 0.5, 0.8333, 0.3823], ["N", 0.5, 0.3333, 0.3823], ["N", 0.6667, 0.6667, 0.3823], ["N", 0.8333, 1.0, 0.3823], ["N", 0.6667, 0.1667, 0.3823], ["N", 0.8333, 0.5, 0.3823], ["N", 0.0, 0.8333, 0.3823], ["N", 1.0, 0.3333, 0.3823], ["H", 0.3333, 1.0, 0.3594], ["H", 0.1667, 0.1667, 0.3594], ["H", 0.3333, 0.5, 0.3594], ["H", 0.5, 0.8333, 0.3594], ["H", 0.6667, 0.6667, 0.3594], ["H", 0.6667, 0.1667, 0.3594], ["H", 0.8333, 0.5, 0.3594], ["H", 0.0, 0.8333, 0.3594], ["H", 1.0, 0.3333, 0.3594], ["Ga", 0.0028, 0.4965, 0.0003], ["Ga", 0.1708, 0.8352, 0.0004], ["Ga", 0.0071, 0.0049, 0.9999], ["Ga", 0.1687, 0.3354, 0.9995], ["Ga", 0.3389, 0.6696, 0.9987], ["Ga", 0.341, 0.167, 0.0006], ["Ga", 0.5004, 0.4977, 0.9981], ["Ga", 0.6743, 0.8337, 0.0031], ["Ga", 0.5035, 0.0073, 0.0021], ["Ga", 0.673, 0.3375, 0.9993], ["Ga", 0.8388, 0.6636, 0.9992], ["Ga", 0.8351, 0.1654, 0.0019], ["N", 0.1706, 0.6664, 0.0133], ["N", 0.3355, 0.9999, 0.0157], ["N", 0.1752, 0.1713, 0.0139], ["N", 0.3356, 0.5027, 0.0136], ["N", 0.5051, 0.8375, 0.0143], ["N", 0.5061, 0.3352, 0.0143], ["N", 0.6704, 0.6633, 0.0137], ["N", 0.8395, 0.0013, 0.0156], ["N", 0.671, 0.1716, 0.0151], ["N", 0.838, 0.5001, 0.0146], ["N", 0.0026, 0.8338, 0.0139], ["N", 0.003, 0.3319, 0.0155], ["Ga", 0.1673, 0.6664, 0.0577], ["Ga", 0.3332, 0.0001, 0.0589], ["Ga", 0.1679, 0.1677, 0.0579], ["Ga", 0.3335, 0.5003, 0.0576], ["Ga", 0.5, 0.8336, 0.0584], ["Ga", 0.5011, 0.3339, 0.0579], ["Ga", 0.667, 0.665, 0.0579], ["Ga", 0.8347, 0.0006, 0.0589], ["Ga", 0.6675, 0.1681, 0.0586], ["Ga", 0.8336, 0.4998, 0.0582], ["Ga", 0.9999, 0.8332, 0.0578], ["Ga", 0.0008, 0.3334, 0.0586], ["N", 0.0, 0.5, 0.0727], ["N", 0.1667, 0.8333, 0.0727], ["N", 0.0, 0.0, 0.0727], ["N", 0.1667, 0.3333, 0.0727], ["N", 0.3333, 0.6667, 0.0727], ["N", 0.3333, 0.1667, 0.0727], ["N", 0.5, 0.5, 0.0727], ["N", 0.6667, 0.8333, 0.0727], ["N", 0.5, 0.0, 0.0727], ["N", 0.6667, 0.3333, 0.0727], ["N", 0.8333, 0.6667, 0.0727], ["N", 0.8333, 0.1667, 0.0727], ["Ga", 0.0, 0.5, 0.1166], ["Ga", 0.1667, 0.8333, 0.1166], ["Ga", 0.0, 0.0, 0.1166], ["Ga", 0.1667, 0.3333, 0.1166], ["Ga", 0.3333, 0.6667, 0.1166], ["Ga", 0.3333, 0.1667, 0.1166], ["Ga", 0.5, 0.5, 0.1166], ["Ga", 0.6667, 0.8333, 0.1166], ["Ga", 0.5, 0.0, 0.1166], ["Ga", 0.6667, 0.3333, 0.1166], ["Ga", 0.8333, 0.6667, 0.1166], ["Ga", 0.8333, 0.1667, 0.1166], ["N", 0.1667, 0.6667, 0.131], ["N", 0.3333, 1.0, 0.131], ["N", 0.1667, 0.1667, 0.131], ["N", 0.3333, 0.5, 0.131], ["N", 0.5, 0.8333, 0.131], ["N", 0.5, 0.3333, 0.131], ["N", 0.6667, 0.6667, 0.131], ["N", 0.8333, 1.0, 0.131], ["N", 0.6667, 0.1667, 0.131], ["N", 0.8333, 0.5, 0.131], ["N", 0.0, 0.8333, 0.131], ["N", 1.0, 0.3333, 0.131], ["Ga", 0.1667, 0.6667, 0.1749], ["Ga", 0.3333, 1.0, 0.1749], ["Ga", 0.1667, 0.1667, 0.1749], ["Ga", 0.3333, 0.5, 0.1749], ["Ga", 0.5, 0.8333, 0.1749], ["Ga", 0.5, 0.3333, 0.1749], ["Ga", 0.6667, 0.6667, 0.1749], ["Ga", 0.8333, 1.0, 0.1749], ["Ga", 0.6667, 0.1667, 0.1749], ["Ga", 0.8333, 0.5, 0.1749], ["Ga", 0.0, 0.8333, 0.1749], ["Ga", 1.0, 0.3333, 0.1749], ["N", 0.0, 0.5, 0.1893], ["N", 0.1667, 0.8333, 0.1893], ["N", 0.0, 0.0, 0.1893], ["N", 0.1667, 0.3333, 0.1893], ["N", 0.3333, 0.6667, 0.1893], ["N", 0.3333, 0.1667, 0.1893], ["N", 0.5, 0.5, 0.1893], ["N", 0.6667, 0.8333, 0.1893], ["N", 0.5, 0.0, 0.1893], ["N", 0.6667, 0.3333, 0.1893], ["N", 0.8333, 0.6667, 0.1893], ["N", 0.8333, 0.1667, 0.1893], ["Ga", 0.0, 0.5, 0.2333], ["Ga", 0.1667, 0.8333, 0.2333], ["Ga", 0.0, 0.0, 0.2333], ["Ga", 0.1667, 0.3333, 0.2333], ["Ga", 0.3333, 0.6667, 0.2333], ["Ga", 0.3333, 0.1667, 0.2333], ["Ga", 0.5, 0.5, 0.2333], ["Ga", 0.6667, 0.8333, 0.2333], ["Ga", 0.5, 0.0, 0.2333], ["Ga", 0.6667, 0.3333, 0.2333], ["Ga", 0.8333, 0.6667, 0.2333], ["Ga", 0.8333, 0.1667, 0.2333], ["N", 0.1667, 0.6667, 0.2476], ["N", 0.3333, 1.0, 0.2476], ["N", 0.1667, 0.1667, 0.2476], ["N", 0.3333, 0.5, 0.2476], ["N", 0.5, 0.8333, 0.2476], ["N", 0.5, 0.3333, 0.2476], ["N", 0.6667, 0.6667, 0.2476], ["N", 0.8333, 1.0, 0.2476], ["N", 0.6667, 0.1667, 0.2476], ["N", 0.8333, 0.5, 0.2476], ["N", 0.0, 0.8333, 0.2476], ["N", 1.0, 0.3333, 0.2476], ["H", 0.3333, 1.0, 0.2705], ["H", 0.1667, 0.1667, 0.2705], ["H", 0.3333, 0.5, 0.2705], ["H", 0.5, 0.8333, 0.2705], ["H", 0.6667, 0.6667, 0.2705], ["H", 0.6667, 0.1667, 0.2705], ["H", 0.8333, 0.5, 0.2705], ["H", 0.0, 0.8333, 0.2705], ["H", 1.0, 0.3333, 0.2705], ["O", 0.4648, 0.2822, 0.9093], ["O", 0.9921, 0.83, 0.7183], ["Ti", 0.9847, 0.6923, 0.6929], ["O", 0.3669, 0.157, 0.9597], ["Ti", 0.0694, 0.1534, 0.7589], ["O", 0.1955, 0.8499, 0.9598], ["O", 0.1071, 0.9472, 0.9075], ["O", 0.0822, 0.9035, 0.8419], ["O", 0.4899, 0.1838, 0.7807], ["O", 0.8507, 0.649, 0.9573], ["O", 0.748, 0.0727, 0.8682], ["Ti", 0.5206, 0.9155, 0.8203], ["O", 0.5077, 0.0493, 0.8421], ["O", 0.6796, 0.3429, 0.9565], ["Ti", 0.1871, 0.8463, 0.9208], ["Ti", 0.2545, 0.4995, 0.7707], ["O", 0.8433, 0.3657, 0.851], ["Ti", 0.9815, 0.4154, 0.8201], ["O", 0.8258, 0.6549, 0.6722], ["Ti", 0.5312, 0.9738, 0.8819], ["O", 0.5342, 0.8176, 0.7178], ["O", 0.1912, 0.4882, 0.8082], ["La", 0.6809, 0.1708, 0.7642], ["O", 0.9827, 0.1819, 0.9061], ["O", 0.5461, 0.5434, 0.8697], ["O", 0.4231, 0.2852, 0.7228], ["La", 0.0283, 0.4131, 0.7107], ["O", 0.7709, 0.8638, 0.8266], ["O", 0.3699, 0.2437, 0.8391], ["La", 0.8642, 0.844, 0.9306], ["O", 0.6728, 0.9864, 0.7927], ["La", 0.5966, 0.3301, 0.8649], ["Ti", 0.8846, 0.2466, 0.876], ["La", 0.8166, 0.8868, 0.7041], ["O", 0.4954, 0.8129, 0.852], ["O", 0.3491, 0.8956, 0.8985], ["Ti", 0.247, 0.7728, 0.7633], ["O", 0.8342, 0.1605, 0.9607], ["Ti", 0.8715, 0.5133, 0.9318], ["Ti", 0.683, 0.6788, 0.8457], ["O", 0.3819, 0.7053, 0.9572], ["Ti", 0.5365, 0.8717, 0.9475], ["O", 0.3696, 0.8672, 0.7955], ["O", 0.0298, 0.5972, 0.8204], ["La", 0.215, 0.1975, 0.926], ["O", 0.8212, 0.7864, 0.8774], ["O", 0.3053, 0.196, 0.6698], ["Ti", 0.281, 0.3293, 0.6935], ["La", 0.2095, 0.0184, 0.7067], ["La", 0.2747, 0.0252, 0.8127], ["O", 0.0179, 0.0147, 0.9592], ["O", 0.4268, 0.6625, 0.7678], ["La", 0.9689, 0.6787, 0.8633], ["O", 0.0431, 0.6661, 0.9133], ["O", 0.1524, 0.8281, 0.6721], ["O", 0.6068, 0.6353, 0.7227], ["Ti", 0.9716, 0.2908, 0.9395], ["O", 0.0206, 0.2836, 0.8462], ["O", 0.6764, 0.8394, 0.9612], ["Ti", 0.8099, 0.9318, 0.7874], ["O", 0.6192, 0.4647, 0.7637], ["O", 0.8096, 0.1481, 0.6719], ["O", 0.5217, 0.023, 0.9599], ["O", 0.4763, 0.479, 0.9581], ["Ti", 0.4321, 0.875, 0.6996], ["O", 0.7724, 0.5082, 0.8999], ["Ti", 0.5272, 0.2043, 0.9364], ["O", 0.554, 0.0602, 0.7203], ["O", 0.3691, 0.4147, 0.7784], ["O", 0.6331, 0.7738, 0.6691], ["O", 0.12, 0.8129, 0.7748], ["La", 0.9621, 0.0168, 0.854], ["O", 0.0858, 0.3208, 0.7601], ["O", 0.5053, 0.006, 0.6677], ["O", 0.9096, 0.5664, 0.7248], ["La", 0.323, 0.4211, 0.842], ["O", 0.1442, 0.3288, 0.9579], ["La", 0.8898, 0.6101, 0.7783], ["O", 0.6456, 0.3037, 0.6692], ["O", 0.0051, 0.5354, 0.672], ["O", 0.2755, 0.3955, 0.8936], ["O", 0.5706, 0.8584, 0.909], ["O", 0.3577, 0.7055, 0.674], ["Ti", 0.6707, 0.1691, 0.6888], ["O", 0.5503, 0.6146, 0.8131], ["O", 0.8977, 0.3616, 0.9099], ["O", 0.5909, 0.1429, 0.9016], ["Ti", 0.5588, 0.605, 0.7726], ["O", 0.2919, 0.8562, 0.7261], ["O", 0.1543, 0.5869, 0.7532], ["Ti", 0.4255, 0.2896, 0.7633], ["O", 0.2315, 0.1347, 0.7678], ["O", 0.1388, 0.1892, 0.718], ["La", 0.6573, 0.4609, 0.7075], ["O", 0.878, 0.0375, 0.7484], ["O", 0.9807, 0.4618, 0.9598], ["La", 0.4507, 0.5685, 0.9176], ["O", 0.9935, 0.0592, 0.7985], ["O", 0.314, 0.4893, 0.7168], ["O", 0.7676, 0.5865, 0.8321], ["O", 0.4688, 0.4846, 0.6725], ["O", 0.8692, 0.3737, 0.7877], ["O", 0.7817, 0.2912, 0.7194], ["Ti", 0.4807, 0.6417, 0.6967], ["O", 0.7568, 0.7578, 0.7717], ["O", 0.9925, 0.9882, 0.6713], ["O", 0.1561, 0.3499, 0.6702]]}, "definitions": "The barrier for holes is the channel's valence edge less the insulator's, and that for electrons is the insulator's conduction edge less the channel's. By our own rule, the glass's valence edge passes over one filled level for every 20 anions, which in oxides usually puts it 0.2 to 0.7 eV under the highest, and with nitrogen can put it further. Its conduction edge passes over up to as many empty levels that are spread over fewer than ten atoms.", "run_times": ["r²SCAN and HSE06 on the channel's crystal (4 atoms): 11 s on 16 vCPUs (Intel Xeon).", "melt, quench and vibrations of the glass with PET-MAD, 6 runs (98 atoms): 758 to 932 s each on 4 vCPUs (Intel Xeon).", "r²SCAN relaxation of the glass in the DFT code, 6 runs (98 atoms): 260 to 879 s each on 16 vCPUs (AMD EPYC, Intel Xeon).", "levels of the glass in the DFT code, once with HSE06 and twice with dielectric-dependent PBE0, 6 runs (98 atoms): 252 to 942 s each on 16 vCPUs (AMD EPYC, Intel Xeon).", "melt and quench of the insulator on the channel with PET-MAD, 10 runs (275 atoms): 605 to 1,850 s each on 16 vCPUs (AMD EPYC, Intel Xeon).", "r²SCAN relaxation of the stack in the DFT code, 10 runs (365 atoms): 373 to 986 s each on 16 vCPUs (AMD EPYC, Intel Xeon)."]}